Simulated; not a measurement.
{"formula": "Sc3CuN", "space_group": "Imma", "property": "orbital make-up of the electronic states", "method": {"name": "r²SCAN, with Löwdin's projections of the states", "program": "our DFT code", "known_error": "In our tests on 61 crystals, our DFT code and VASP agreed within 0.05 eV on a centre and 1 point on a share nine times in ten, but another choice of orbitals often changes a share by 10 to 60% of itself, and typically moves a centre by 0.1 eV, or by 0.3 for an early metal's d and 0.7 for a metal's p."}, "notes": ["Our DFT code projects the states on free atoms' orbitals, made orthogonal by Löwdin's method, and our own script averages over energy, so counts and shares are approximate.", "A shell's centre is the mean energy of the middle 80% of its filled states, over all its element's atoms, and its marks are the means around their 10% and 90% points. Its count includes its share of the bonds, so a formally empty shell has one too.", "What a shell has below the lowest energy that is counted, as in the 2s bands of N, O and F, is left out, so its count can be short.", "Energies are from the Fermi level, and states are counted down to −12 eV. A shell may have gaps between its marks, so its centre is a mean and needn't be a level. Weight in a distant band can pull a mark far out, and the centre too.", "Densities of states are of both spins, and are converged to about 5%, except beside narrow peaks and in dips. Those at the Fermi level are averaged over about 0.1 eV, so beside a steep edge they take in its tail.", "The rest of the states lies in shells that aren't named, such as most elements' outer s, or in no orbital, as between the atoms. Most metals' empty p shells aren't projected on, so their neighbours' counts and shares take in part of that weight.", "The d shell of Sc is wide enough to take in part of the neighbours' states, so its weight in the filled states and at the Fermi level can be too high."], "values": {"filled_shells": {"Sc 3d": {"electrons_per_atom": 1.8, "centre_eV": -1.81, "lower_mark_eV": -4.5, "upper_mark_eV": -0.2}, "Cu 3d": {"electrons_per_atom": 9.6, "centre_eV": -3.09, "lower_mark_eV": -3.4, "upper_mark_eV": -2.9}, "N 2p": {"electrons_per_atom": 4.3, "centre_eV": -4.01, "lower_mark_eV": -5.1, "upper_mark_eV": -2.9}}, "states_at_the_fermi_level_per_eV_per_atom": 0.7, "mean_states_per_eV_per_atom_in_ranges_from_the_fermi_level": {"−1.5 to 0 eV": 0.62, "−0.3 to 0 eV": 0.72, "0 to 0.3 eV": 0.5, "0 to 1.5 eV": 0.58}, "shares_at_the_fermi_level_percent": {"Sc 3d": 80, "Cu 3d": 2, "N 2p": 1, "the rest": 17}, "states_at_the_fermi_level_per_eV_per_atom_of_its_element": {"Sc 3d": 0.93, "Cu 3d": 0.084, "N 2p": 0.041}}, "structure": {"cell": {"a": 6.217, "b": 8.574, "c": 6.103}, "sites": [["Sc", "4e", 0, 0.25, 0.0895], ["Sc", "8g", 0.25, 0.5471, 0.25], ["Cu", "4e", 0, 0.25, 0.5125], ["N", "4a", 0, 0, 0]], "relaxed_in": "r²SCAN", "starting_structure": "a calculated one from the Open Quantum Materials Database"}, "ground_state": {"method": "r²SCAN", "program": "our DFT code", "energy_above_hull_meV_per_atom": 1, "magnetic_order": "none"}, "notes_on_the_results": {"notes": ["Within 1.5 eV of the Fermi level the density of states, per eV and atom and averaged over about 0.1 eV, is highest (1.08) at +1.40 eV. Within 1.5 eV of the Fermi level it is lowest (0.12) at +0.55 eV.", "The remaining notes are on the crystal's structure and ground state.", "The crystal's relaxation began in space group P-1 with 10 atoms in the primitive cell, and ended within 0.03 Å of the higher symmetry of space group Imma."]}, "run_times": {"this_property": ["Our DFT code, r²SCAN single point with density of states (10 atoms, 392 k-points, 2,535-point k-mesh for the density of states): 49 s on 16 vCPUs (AMD EPYC)."]}}